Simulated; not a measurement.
{"material": "Al₀.₄₃₇₅Ga₀.₅₆₂₅P₀.₃₁₂₅Sb₀.₆₈₇₅/MgSe on InP(110)", "family": "junctions between semiconductors of different families", "design": {"substrate": "InP", "face": "110", "first": "Al0.4375Ga0.5625P0.3125Sb0.6875", "second": "MgSe"}, "junction": "Al₀.₄₃₇₅Ga₀.₅₆₂₅P₀.₃₁₂₅Sb₀.₆₈₇₅/MgSe on InP(110)", "substrate": "InP", "face": "110", "method": "VASP 6.6.1. Each layer is strained to the substrate's lattice and relaxed in r²SCAN+rVV10. Its band edges are HSE06's, plus the shift that spin–orbit coupling gives the valence edge in r²SCAN. A superlattice of the two, relaxed in r²SCAN, lines them up. An alloy's conduction edge is the centre of its lowest unfolded valley. In the first layer, high levels have a lower weight in that centre, which falls to nothing between 1.2 and 1.6 eV above the mean energy of the lower half of the valley's weight. In the first layer, the small cell gives only each valley's mean over its equivalent points, which is split as the same strain splits it in the parent crystals, by their HSE06 runs. A parent with no gap, or with no run under this sign of strain, takes a similar crystal's splitting. An alloy's valence edge comes from the centre of its cell's three top levels, split again by the standard three-band formula, with its parents' calculated splitting under this strain and the cell's own strength of spin–orbit coupling.", "check_against_measurements": {"summary": "Against 14 measured junctions between families, the barrier for holes missed by 0.38 eV on average and by up to 0.75. Ten have germanium or its tin alloy as one side, six of them from one laboratory, and all ten steps came out too large in size. Only two join a III–V to a II–VI, and both came out about 0.2 eV too small. The other two, with silicon and copper chloride, came out 0.6 eV too small, and silicon-rich layers were left out of these rules after that was seen. Ten were measured on (001), where the offset depends on the interface's make-up, and all were calculated on (110). Barriers for electrons missed by 0.34 on average, their changes were no better than predicting none, and the gaps weren't scored.", "properties": {"barrier for holes": {"bar": "missed, with values 0.38 eV off on average against a bar of 0.34, though its error in a change is 0.17 where predicting no change has 0.49", "least_change_taken_as_resolved": "0.65 eV"}}, "failed": {"barrier for electrons": "an error in a change of 0.34 eV, against a bar of 0.17 and 0.33 for predicting no change"}}, "limits": "The atoms are at rest and the interfaces abrupt. Each layer is taken as coherent and uniform, whether or not it could be grown so. This method's gaps are mostly too small, by up to about 0.3 eV in cubic III–V compounds, 0.5 in cubic II–VI ones and 0.9 in ZnO, so it can close a narrow gap that is really open. Real interfaces between families mix and dope each other, which is left out. Against the centre of the top levels in cells of 256 atoms, in r²SCAN without spin–orbit coupling, an alloy's valence edge was mostly within 0.04 eV, but up to 0.12 too low in alloys of very unlike anions, whose highest, partly localised level lay up to 0.18 above it. The small cell also mixes the valleys, so the conduction edge can lie 0.3 eV or more above the cell's lowest level, and is then uncertain by about 0.1. The check against measurements was made without the lower weight of high levels or the parents' splitting of the valleys, so it doesn't test those steps.", "definition": "A barrier is the step in energy that a carrier meets in passing from the first layer into the second, as the mean of the superlattice's two interfaces. For electrons it is the second layer's conduction edge less the first's, and for holes the first layer's valence edge less the second's.", "barriers_eV": {"HSE06": {"electrons": -0.135, "holes": 2.321}, "HSE06 with spin–orbit coupling": {"electrons": -0.135, "holes": 2.381}}, "alignment_as_calculated": "of type II, with electrons in the second layer and holes in the first, whose edges lie 1.15 eV apart, though its smaller barrier is near enough to zero for the method's error to change the type", "first_layer": {"material": "Al0.4375Ga0.5625P0.3125Sb0.6875", "cell": "one special quasirandom structure of 32 atoms", "unstrained_a_by_Vegards_law_A": 5.919, "mean_strain_in_plane_percent": -0.57, "strain_along_growth_axis_percent": 0.29, "mean_tensile_stress_in_plane_GPa": -0.7, "mean_bond_lengths_A": {"Al–P": 2.429, "Al–Sb": 2.629, "Ga–P": 2.413, "Ga–Sb": 2.619}, "band_gap_eV": {"HSE06": 1.458, "HSE06 with spin–orbit coupling": 1.288}, "HSE06_valleys_above_conduction_edge_eV": {"Δ": [0.05, 0.05, 0.0], "X": [0.08, 0.08, 0.02], "L": [0.14, 0.14, 0.05, 0.05], "Γ": [0.18]}, "splitting_of_top_two_valence_bands_from_its_parents_under_this_strain_eV": 0.048, "small_cells_own_highest_level_above_the_valence_edge_eV": 0.039, "structure_before_relaxing": {"cell_A": [[8.323, 0.0, 0.0], [0.0, 11.77, 0.0], [0.0, 0.0, 8.4]], "symbols": ["Al", "Sb", "Ga", "Sb", "Ga", "Sb", "Al", "Sb", "Al", "Sb", "Al", "P", "Al", "Sb", "Al", "P", "Ga", "Sb", "Ga", "Sb", "Ga", "P", "Ga", "Sb", "Ga", "P", "Ga", "P", "Ga", "Sb", "Al", "Sb"], "positions_A": [[0.0, 0.0, 1.05], [0.0, 1.471, 3.15], [2.081, 2.942, 3.15], [2.081, 4.414, 1.05], [0.0, 0.0, 5.25], [0.0, 1.471, 7.35], [2.081, 2.942, 7.35], [2.081, 4.414, 5.25], [0.0, 5.885, 1.05], [0.0, 7.356, 3.15], [2.081, 8.828, 3.15], [2.081, 10.299, 1.05], [0.0, 5.885, 5.25], [0.0, 7.356, 7.35], [2.081, 8.828, 7.35], [2.081, 10.299, 5.25], [4.161, 0.0, 1.05], [4.161, 1.471, 3.15], [6.242, 2.942, 3.15], [6.242, 4.414, 1.05], [4.161, 0.0, 5.25], [4.161, 1.471, 7.35], [6.242, 2.942, 7.35], [6.242, 4.414, 5.25], [4.161, 5.885, 1.05], [4.161, 7.356, 3.15], [6.242, 8.828, 3.15], [6.242, 10.299, 1.05], [4.161, 5.885, 5.25], [4.161, 7.356, 7.35], [6.242, 8.828, 7.35], [6.242, 10.299, 5.25]]}, "structure_after_relaxing": {"cell_A": [[8.323, 0.0, 0.0], [0.0, 11.77, 0.0], [0.0, 0.0, 8.395]], "symbols": ["Al", "Sb", "Ga", "Sb", "Ga", "Sb", "Al", "Sb", "Al", "Sb", "Al", "P", "Al", "Sb", "Al", "P", "Ga", "Sb", "Ga", "Sb", "Ga", "P", "Ga", "Sb", "Ga", "P", "Ga", "P", "Ga", "Sb", "Al", "Sb"], "positions_A": [[0.005, -0.277, 1.058], [0.032, 1.354, 3.117], [2.085, 2.925, 3.123], [2.136, 4.41, 1.03], [0.162, -0.145, 5.226], [0.006, 1.36, 7.364], [2.262, 2.795, 7.357], [2.135, 4.417, 5.246], [0.006, 5.89, 1.03], [0.006, 7.482, 3.124], [2.236, 8.986, 3.137], [2.135, 10.293, 1.049], [-0.014, 5.929, 5.263], [0.036, 7.485, 7.367], [2.114, 9.081, 7.348], [2.151, 10.294, 5.247], [4.149, -0.1, 0.946], [4.132, 1.361, 3.145], [6.239, 2.863, 3.158], [6.173, 4.389, 1.051], [4.044, -0.012, 5.38], [4.135, 1.323, 7.374], [6.053, 2.773, 7.347], [6.175, 4.397, 5.253], [4.136, 6.05, 1.196], [4.132, 7.49, 3.112], [6.077, 8.879, 3.015], [6.184, 10.309, 1.071], [4.162, 6.079, 5.074], [4.143, 7.437, 7.352], [6.228, 8.966, 7.514], [6.215, 10.295, 5.243]]}}, "second_layer": {"material": "MgSe", "cell": "four atoms", "unstrained_a_by_Vegards_law_A": 5.934, "mean_strain_in_plane_percent": -0.83, "strain_along_growth_axis_percent": 0.78, "mean_tensile_stress_in_plane_GPa": -0.6, "mean_bond_lengths_A": {"Mg–Se": 2.562}, "band_gap_eV": {"HSE06": 3.644, "HSE06 with spin–orbit coupling": 3.533}, "HSE06_valleys_above_conduction_edge_eV": {"Γ": [-0.0], "X": [0.62, 0.62, 0.6], "Δ": [0.81, 0.81, 0.79], "L": [1.65, 1.65, 1.58, 1.58]}, "r2SCAN_splitting_of_top_two_valence_bands_eV": 0.054, "structure_before_relaxing": {"cell_A": [[4.161, 0.0, 0.0], [0.0, 5.885, 0.0], [0.0, 0.0, 4.217]], "symbols": ["Mg", "Se", "Mg", "Se"], "positions_A": [[0.0, 0.0, 1.054], [0.0, 1.471, 3.163], [2.081, 2.942, 3.163], [2.081, 4.414, 1.054]]}, "structure_after_relaxing": {"cell_A": [[4.161, 0.0, 0.0], [0.0, 5.885, 0.0], [0.0, 0.0, 4.229]], "symbols": ["Mg", "Se", "Mg", "Se"], "positions_A": [[-0.0, 0.008, 1.057], [0.0, 1.463, 3.172], [2.081, 2.95, 3.172], [2.081, 4.406, 1.057]]}}, "superlattice_before_relaxing": {"cell_A": [[8.323, 0.0, 0.0], [0.0, 11.77, 0.0], [0.0, 0.0, 33.704]], "symbols": ["Al", "Sb", "Ga", "Sb", "Ga", "Sb", "Al", "Sb", "Al", "Sb", "Al", "P", "Al", "Sb", "Al", "P", "Ga", "Sb", "Ga", "Sb", "Ga", "P", "Ga", "Sb", "Ga", "P", "Ga", "P", "Ga", "Sb", "Al", "Sb", "Al", "Sb", "Ga", "Sb", "Ga", "Sb", "Al", "Sb", "Al", "Sb", "Al", "P", "Al", "Sb", "Al", "P", "Ga", "Sb", "Ga", "Sb", "Ga", "P", "Ga", "Sb", "Ga", "P", "Ga", "P", "Ga", "Sb", "Al", "Sb", "Mg", "Se", "Mg", "Se", "Mg", "Se", "Mg", "Se", "Mg", "Se", "Mg", "Se", "Mg", "Se", "Mg", "Se", "Mg", "Se", "Mg", "Se", "Mg", "Se", "Mg", "Se", "Mg", "Se", "Mg", "Se", "Mg", "Se", "Mg", "Se", "Mg", "Se", "Mg", "Se", "Mg", "Se", "Mg", "Se", "Mg", "Se", "Mg", "Se", "Mg", "Se", "Mg", "Se", "Mg", "Se", "Mg", "Se", "Mg", "Se", "Mg", "Se", "Mg", "Se", "Mg", "Se", "Mg", "Se", "Mg", "Se"], "positions_A": [[0.005, 11.493, 1.058], [0.032, 1.354, 3.117], [2.085, 2.925, 3.123], [2.136, 4.41, 1.03], [0.162, 11.625, 5.226], [0.006, 1.36, 7.364], [2.262, 2.795, 7.357], [2.135, 4.417, 5.246], [0.006, 5.89, 1.03], [0.006, 7.482, 3.124], [2.236, 8.986, 3.137], [2.135, 10.293, 1.049], [8.309, 5.929, 5.263], [0.036, 7.485, 7.367], [2.114, 9.081, 7.348], [2.151, 10.294, 5.247], [4.149, 11.67, 0.946], [4.132, 1.361, 3.145], [6.239, 2.863, 3.158], [6.173, 4.389, 1.051], [4.044, 11.758, 5.38], [4.135, 1.323, 7.374], [6.053, 2.773, 7.347], [6.175, 4.397, 5.253], [4.136, 6.05, 1.196], [4.132, 7.49, 3.112], [6.077, 8.879, 3.015], [6.184, 10.309, 1.071], [4.162, 6.079, 5.074], [4.143, 7.437, 7.352], [6.228, 8.966, 7.514], [6.215, 10.295, 5.243], [0.005, 11.493, 9.453], [0.032, 1.354, 11.511], [2.085, 2.925, 11.517], [2.136, 4.41, 9.425], [0.162, 11.625, 13.62], [0.006, 1.36, 15.759], [2.262, 2.795, 15.752], [2.135, 4.417, 13.641], [0.006, 5.89, 9.424], [0.006, 7.482, 11.518], [2.236, 8.986, 11.532], [2.135, 10.293, 9.444], [8.309, 5.929, 13.658], [0.036, 7.485, 15.762], [2.114, 9.081, 15.743], [2.151, 10.294, 13.642], [4.149, 11.67, 9.341], [4.132, 1.361, 11.54], [6.239, 2.863, 11.553], [6.173, 4.389, 9.445], [4.044, 11.758, 13.775], [4.135, 1.323, 15.769], [6.053, 2.773, 15.741], [6.175, 4.397, 13.648], [4.136, 6.05, 9.591], [4.132, 7.49, 11.507], [6.077, 8.879, 11.409], [6.184, 10.309, 9.465], [4.162, 6.079, 13.469], [4.143, 7.437, 15.747], [6.228, 8.966, 15.909], [6.215, 10.295, 13.638], [0.0, 0.008, 17.847], [0.0, 1.463, 19.961], [2.081, 2.95, 19.961], [2.081, 4.406, 17.847], [0.0, 0.008, 22.075], [0.0, 1.463, 24.19], [2.081, 2.95, 24.19], [2.081, 4.406, 22.075], [0.0, 0.008, 26.304], [0.0, 1.463, 28.418], [2.081, 2.95, 28.418], [2.081, 4.406, 26.304], [0.0, 0.008, 30.533], [0.0, 1.463, 32.647], [2.081, 2.95, 32.647], [2.081, 4.406, 30.533], [0.0, 5.893, 17.847], [0.0, 7.348, 19.961], [2.081, 8.835, 19.961], [2.081, 10.291, 17.847], [0.0, 5.893, 22.075], [0.0, 7.348, 24.19], [2.081, 8.835, 24.19], [2.081, 10.291, 22.075], [0.0, 5.893, 26.304], [0.0, 7.348, 28.418], [2.081, 8.835, 28.418], [2.081, 10.291, 26.304], [0.0, 5.893, 30.533], [0.0, 7.348, 32.647], [2.081, 8.835, 32.647], [2.081, 10.291, 30.533], [4.161, 0.008, 17.847], [4.161, 1.463, 19.961], [6.242, 2.95, 19.961], [6.242, 4.406, 17.847], [4.161, 0.008, 22.075], [4.161, 1.463, 24.19], [6.242, 2.95, 24.19], [6.242, 4.406, 22.075], [4.161, 0.008, 26.304], [4.161, 1.463, 28.418], [6.242, 2.95, 28.418], [6.242, 4.406, 26.304], [4.161, 0.008, 30.533], [4.161, 1.463, 32.647], [6.242, 2.95, 32.647], [6.242, 4.406, 30.533], [4.161, 5.893, 17.847], [4.161, 7.348, 19.961], [6.242, 8.835, 19.961], [6.242, 10.291, 17.847], [4.161, 5.893, 22.075], [4.161, 7.348, 24.19], [6.242, 8.835, 24.19], [6.242, 10.291, 22.075], [4.161, 5.893, 26.304], [4.161, 7.348, 28.418], [6.242, 8.835, 28.418], [6.242, 10.291, 26.304], [4.161, 5.893, 30.533], [4.161, 7.348, 32.647], [6.242, 8.835, 32.647], [6.242, 10.291, 30.533]]}, "superlattice_after_relaxing": {"cell_A": [[8.323, 0.0, 0.0], [0.0, 11.77, 0.0], [0.0, 0.0, 33.704]], "symbols": ["Al", "Sb", "Ga", "Sb", "Ga", "Sb", "Al", "Sb", "Al", "Sb", "Al", "P", "Al", "Sb", "Al", "P", "Ga", "Sb", "Ga", "Sb", "Ga", "P", "Ga", "Sb", "Ga", "P", "Ga", "P", "Ga", "Sb", "Al", "Sb", "Al", "Sb", "Ga", "Sb", "Ga", "Sb", "Al", "Sb", "Al", "Sb", "Al", "P", "Al", "Sb", "Al", "P", "Ga", "Sb", "Ga", "Sb", "Ga", "P", "Ga", "Sb", "Ga", "P", "Ga", "P", "Ga", "Sb", "Al", "Sb", "Mg", "Se", "Mg", "Se", "Mg", "Se", "Mg", "Se", "Mg", "Se", "Mg", "Se", "Mg", "Se", "Mg", "Se", "Mg", "Se", "Mg", "Se", "Mg", "Se", "Mg", "Se", "Mg", "Se", "Mg", "Se", "Mg", "Se", "Mg", "Se", "Mg", "Se", "Mg", "Se", "Mg", "Se", "Mg", "Se", "Mg", "Se", "Mg", "Se", "Mg", "Se", "Mg", "Se", "Mg", "Se", "Mg", "Se", "Mg", "Se", "Mg", "Se", "Mg", "Se", "Mg", "Se", "Mg", "Se", "Mg", "Se"], "positions_A": [[0.002, 11.587, 1.055], [0.034, 1.54, 3.041], [2.075, 3.138, 3.035], [2.109, 4.58, 0.896], [0.161, 11.809, 5.171], [0.008, 1.532, 7.324], [2.262, 2.966, 7.353], [2.142, 4.561, 5.217], [0.004, 6.091, 0.97], [0.025, 7.635, 3.098], [2.226, 9.151, 3.211], [2.104, 10.359, 1.146], [8.315, 6.066, 5.227], [0.038, 7.643, 7.327], [2.113, 9.249, 7.341], [2.153, 10.483, 5.268], [4.164, 11.619, 1.109], [4.132, 1.56, 3.112], [6.251, 3.067, 3.107], [6.206, 4.576, 0.984], [4.045, 11.956, 5.358], [4.137, 1.502, 7.362], [6.057, 2.944, 7.343], [6.177, 4.549, 5.241], [4.143, 6.152, 1.229], [4.132, 7.658, 3.095], [6.103, 9.021, 3.038], [6.22, 10.358, 1.064], [4.165, 6.227, 5.043], [4.142, 7.601, 7.313], [6.23, 9.131, 7.497], [6.212, 10.475, 5.236], [0.005, 11.665, 9.413], [0.03, 1.5, 11.493], [2.079, 3.076, 11.549], [2.133, 4.567, 9.441], [0.156, 11.787, 13.62], [0.021, 1.532, 15.747], [2.226, 2.991, 15.749], [2.135, 4.622, 13.645], [0.01, 6.063, 9.405], [0.006, 7.665, 11.498], [2.234, 9.164, 11.488], [2.133, 10.469, 9.418], [8.314, 6.13, 13.652], [0.055, 7.499, 15.869], [2.097, 9.092, 15.575], [2.148, 10.456, 13.602], [4.152, 11.84, 9.315], [4.135, 1.517, 11.519], [6.245, 3.019, 11.561], [6.181, 4.554, 9.447], [4.039, 11.942, 13.769], [4.113, 1.567, 15.719], [6.083, 2.894, 15.627], [6.179, 4.611, 13.623], [4.139, 6.211, 9.549], [4.133, 7.675, 11.444], [6.078, 9.063, 11.391], [6.188, 10.481, 9.442], [4.159, 6.278, 13.392], [4.119, 7.46, 15.728], [6.235, 8.948, 15.81], [6.208, 10.45, 13.653], [-0.003, -0.1, 17.96], [-0.006, 1.308, 20.086], [2.091, 2.749, 20.029], [2.119, 4.193, 17.896], [0.002, -0.183, 22.151], [-0.001, 1.295, 24.238], [2.082, 2.783, 24.196], [2.079, 4.256, 22.097], [-0.001, -0.162, 26.345], [-0.001, 1.317, 28.44], [2.082, 2.802, 28.393], [2.081, 4.251, 26.291], [-0.001, -0.186, 30.51], [-0.007, 1.193, 32.693], [2.101, 2.714, 32.567], [2.079, 4.239, 30.504], [0.001, 5.675, 17.922], [0.005, 7.185, 20.006], [2.09, 8.677, 19.881], [2.128, 10.252, 17.78], [0.001, 5.749, 22.123], [0.0, 7.199, 24.227], [2.082, 8.682, 24.191], [2.08, 10.098, 22.041], [-0.002, 5.732, 26.326], [-0.001, 7.171, 28.444], [2.082, 8.656, 28.442], [2.081, 10.118, 26.322], [-0.002, 5.733, 30.569], [-0.005, 7.369, 32.594], [2.103, 8.863, 32.802], [2.077, 10.12, 30.541], [4.161, 0.066, 17.756], [4.169, 1.293, 20.008], [6.233, 2.781, 19.99], [6.217, 4.183, 17.831], [4.159, -0.182, 22.095], [4.159, 1.287, 24.198], [6.238, 2.786, 24.19], [6.242, 4.259, 22.086], [4.158, -0.156, 26.321], [4.158, 1.311, 28.424], [6.236, 2.803, 28.404], [6.237, 4.249, 26.294], [4.157, -0.189, 30.501], [4.164, 1.195, 32.664], [6.217, 2.742, 32.608], [6.238, 4.239, 30.522], [4.173, 5.732, 17.888], [4.158, 7.182, 20.0], [6.235, 8.66, 19.969], [6.192, 10.237, 17.908], [4.159, 5.745, 22.121], [4.158, 7.192, 24.233], [6.238, 8.674, 24.213], [6.242, 10.107, 22.089], [4.158, 5.74, 26.349], [4.157, 7.161, 28.486], [6.236, 8.648, 28.425], [6.238, 10.123, 26.326], [4.158, 5.745, 30.646], [4.163, 7.347, 32.703], [6.216, 8.867, 32.739], [6.241, 10.13, 30.5]]}, "run_times": ["r²SCAN+rVV10 relaxation of a strained layer in VASP, 2 runs (4 to 32 atoms): 126 to 1,682 s each on 16 vCPUs (AMD EPYC, Intel Xeon).", "r²SCAN and HSE06 levels of a strained layer in VASP, 2 runs (4 to 32 atoms): 70 to 2,445 s each on 16 vCPUs (AMD EPYC, Intel Xeon).", "r²SCAN levels of a strained layer, without and with spin–orbit coupling, in VASP, 2 runs (4 to 32 atoms): 43 to 618 s each on 16 vCPUs (Intel Xeon).", "r²SCAN relaxation of the superlattice in VASP (128 atoms): 2,883 s on 60 vCPUs (AMD EPYC)."]}